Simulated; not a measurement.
{"formula": "Y4Bi2AsSe", "space_group": "P2/m", "property": "relaxed structure and formation energy", "method": {"name": "r²SCAN+rVV10", "program": "dft"}, "notes": ["A learned potential took the relaxation's first steps, and DFT finished it. No distortion of lower symmetry was looked for, except any that an order of spins or orbitals brings, so the crystal may be unstable against one.", "The values with spin–orbit coupling rest on a further run, with no atom moved. All the others leave it out.", "The hull is built from a list of measured and predicted phases of these elements, in the same method. Most of those were relaxed by a learned potential and then loosely by DFT, which in a few left the potential's cell as it was.", "In our tests the cohesive energies of 22 transition metals missed by 0.4 eV per atom on average, and a compound carries its elements' errors in proportion.", "Without spin–orbit coupling, which lowers free atoms of Tl, Pb, Bi and Po, the cohesive energy is too high.", "The states at the Fermi level are averaged over about 0.1 eV.", "A label such as Y1 counts that element's sites, in the structure's order.", "The formation energy is relative to hcp Y (ferromagnetic in r²SCAN+rVV10, unlike the real metal; the moments lower that metal by about 40 meV per Y atom), rhombohedral Bi, grey As and trigonal Se.", "Our list of phases has no other structure of this formula, so none was compared."], "structure": {"cell": {"a": 7.374, "b": 4.256, "c": 7.417, "beta": 109.38}, "sites": [["Y", "2m", 0.2386, 0, 0.73], ["Y", "2n", 0.2499, 0.5, 0.2669], ["Bi", "1a", 0, 0, 0], ["Bi", "1e", 0.5, 0.5, 0], ["As", "1f", 0, 0.5, 0.5], ["Se", "1g", 0.5, 0, 0.5]], "relaxed_in": "r²SCAN+rVV10", "before_relaxation": {"source": "a calculated one from the Alexandria database", "space_group": "P2/m", "cell": {"a": 7.402, "b": 4.277, "c": 7.483, "beta": 109.2}, "sites": [["Y", "2m", 0.2379, 0, 0.7279], ["Y", "2n", 0.2512, 0.5, 0.2691], ["Bi", "1a", 0, 0, 0], ["Bi", "1e", 0.5, 0.5, 0], ["As", "1f", 0, 0.5, 0.5], ["Se", "1g", 0.5, 0, 0.5]]}}, "values": {"formation_energy_eV_per_atom": -1.532, "energy_above_hull_meV_per_atom": 42, "cohesive_energy_eV_per_atom": 5.06, "band_gap_eV": 0.0, "states_at_fermi_level_per_eV_per_atom": 0.26, "unenhanced_sommerfeld_coefficient_mJ_per_K2_per_mol_of_atoms": 0.6, "density_g_per_cm3": 7.01, "volume_Å3_per_atom": 27.45, "magnetic_order": "none", "formation_energy_with_spin_orbit_eV_per_atom": -1.523, "band_gap_with_spin_orbit_eV": 0.0, "states_at_fermi_level_with_spin_orbit_per_eV_per_atom": 0.27, "dimensions_of_bonding": 3, "is_polar": false, "nearest_neighbours_Å": {"Y–As": 2.92, "Y–Se": 2.97, "Y–Bi": 3.07}, "neighbours": {"Y1": "2 As at 2.92 Å, 1 Se at 2.97 Å and 3 Bi (1 at 3.07 and 2 at 3.11 Å)", "Y2": "1 As at 2.92 Å, 2 Se at 2.97 Å and 3 Bi (2 at 3.07 and 1 at 3.12 Å)", "Bi1": "6 Y at 3.07 Å [octahedron, angles 86 to 94°]", "Bi2": "6 Y (4 at 3.11 and 2 at 3.12 Å) [octahedron, angles 86 to 94°]", "As": "6 Y at 2.92 Å [AsY₆ octahedron, angles 87 to 93°]", "Se": "6 Y at 2.97 Å [SeY₆ octahedron, angles 86 to 94°]"}, "lowest_mixture_of_other_formulas": [{"formula": "YBi", "space_group": "Fm-3m", "share_of_atoms": 0.5, "formation_energy_eV_per_atom": -1.141, "structure_is_from": "the Materials Project"}, {"formula": "Y2AsSe", "space_group": "I4_1/amd", "share_of_atoms": 0.5, "formation_energy_eV_per_atom": -2.007, "structure_is_by_analogy": true}], "energy_above_that_mixture_meV_per_atom": 42}, "notes_on_the_results": {"notes": ["Through its 2 As and 1 Se, Y1 shares edges with 3 Y, and corners with 9 Y (Y–As/Se–Y 92 to 180°). Through its 1 As and 2 Se, Y2 shares edges with 3 Y, and corners with 9 Y (Y–As/Se–Y 92 to 180°). That count leaves out Bi.", "No lower state came from starting with parallel spins."], "on_the_method": {"known_error": "On compounds with a large volume per atom in our tests, it missed measured formation enthalpies by 0.06 eV per atom and volumes by 1.7% on average. Its competing phases and elements may have used any of our builds. Put on one zero, their energies agreed within 0.13 meV per atom in nine of ten, but about one magnetic run in fifty ended in another state."}}, "run_times": {"relaxation_and_ground_state": ["The learned potential PET-MAD, first guess at the structure, which DFT may not use (8 atoms): 13 s on 4 vCPUs (AMD EPYC).", "r²SCAN+rVV10 single point, 2 runs (8 atoms): 14 s (128 k-points, light settings) and 18 s (48 k-points, spin-polarised) on 4 vCPUs.", "r²SCAN+rVV10 single point, 3 runs (8 atoms): from 8 s to 11 s (both of those: 128 k-points, spin-polarised, light settings) on 16 vCPUs (AMD EPYC), summing to 29 s.", "r²SCAN+rVV10 relaxation (8 atoms, 168 k-points, 5 steps): 16 s on 16 vCPUs (AMD EPYC).", "r²SCAN+rVV10 single point with band energies (8 atoms, 224 k-points, bands at 311 k-points): 12 s on 16 vCPUs (AMD EPYC).", "r²SCAN+rVV10 single point with density of states (8 atoms, 96 k-points, 768-point k-mesh for the density of states): 11 s on 16 vCPUs (AMD EPYC).", "r²SCAN+rVV10+SOC single point with density of states (8 atoms, 96 k-points, 768-point k-mesh for the density of states): 44 s on 16 vCPUs (AMD EPYC).", "Together these used 33 vCPU-minutes."]}}